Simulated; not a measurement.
{"formula": "SrNi2Al5", "space_group": "Immm", "property": "electric field gradients and quadrupole couplings", "method": {"name": "r²SCAN", "program": "our DFT code", "known_error": "In our tests on 74 crystals, 83 quadrupole couplings of various elements lay typically 10% from the measured ones, and within 25% four times in five, though small ones can be far off."}, "notes": ["The gradients are for atoms at rest. Vzz is the tensor's principal value of largest size. A coupling is the size of eQVzz/h, for the isotope's tabulated quadrupole moment Q (Stone, IAEA, INDC(NDS)-0833, 2021). A site's number counts its element's sites in the structure's order.", "The gradient at Ni is less sure than the known error says. In our repeats of gradients over 0.3 × 10²¹ V/m² that passed our other checks, our DFT code's and VASP's sizes differed by over a quarter at 17 of 48 sites of Ni and 12 of 44 of Ir, against 4% of all others."], "caution": "Some of these results are doubtful; see the notes after them.", "structure": {"cell": {"a": 4.002, "b": 7.067, "c": 9.82}, "sites": [["Sr", "2a", 0, 0, 0], ["Ni", "4j", 0.5, 0, 0.2686], ["Al", "2d", 0.5, 0, 0.5], ["Al", "8l", 0, 0.1884, 0.3356]], "relaxed_in": "r²SCAN", "starting_structure": "a calculated one, made by putting other elements into a structure from the Materials Project or the Crystallography Open Database and relaxing it with the learned potential PET-OMat"}, "values": {"sites": {"Sr": {"Vzz_1e21_V_per_m2": 6.09, "asymmetry": 0.2, "isotope": "87Sr", "quadrupole_coupling_size_MHz": 44.9, "highest_NQR_line_MHz": 7.46}, "Ni": {"Vzz_1e21_V_per_m2": 1.18, "asymmetry": 0.62, "isotope": "61Ni", "quadrupole_coupling_size_MHz": 4.64, "highest_NQR_line_MHz": 2.46}, "Al1": {"Vzz_1e21_V_per_m2": -5.12, "asymmetry": 0.07, "Vzz_axis": "along c (towards a neighbouring Ni)", "isotope": "27Al", "quadrupole_coupling_size_MHz": 18.2, "highest_NQR_line_MHz": 5.44}, "Al2": {"Vzz_1e21_V_per_m2": 2.23, "asymmetry": 0.59, "Vzz_axis": "along c", "isotope": "27Al", "quadrupole_coupling_size_MHz": 7.91, "highest_NQR_line_MHz": 2.24}}}, "ground_state": {"method": "r²SCAN", "program": "our DFT code", "energy_above_hull_meV_per_atom": 2, "magnetic_order": "none"}, "notes_on_the_results": {"notes": ["By Löwdin's projections, Al1's p orbital along the axis of Vzz holds 0.86 electrons, and the two across it 0.65 each on average; Al2's p orbital along the axis of Vzz holds 0.71 electrons, and the two across it 0.78 each on average. These counts move charge from anions to cations, so they compare only between sites with like neighbours, and to about 0.03 electron. In our tests such counts followed large changes of a gradient, but not always those of about 10%.", "At Sr and Ni, a coarser mesh of k-points may change the gradient by up to a quarter, or by 0.04 × 10²¹ V/m² where it is small."]}, "run_times": {"this_property": ["Our DFT code, r²SCAN single point with electric field gradients, 2 runs (8 atoms): 8 s (1,536 k-points) and 17 s (2,880 k-points) on 16 vCPUs (AMD EPYC).", "Our DFT code, r²SCAN single point (8 atoms, 640 k-points): 20 s on 4 vCPUs (Intel Xeon).", "Together these used 8.0 vCPU-minutes."]}}